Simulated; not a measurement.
{"formula": "Cu(C7H6O2N)2·2H2O", "space_group": "P2_1/c", "property": "a calculation that gave no result", "of": {"calculation": "magnetocrystalline anisotropy", "settings": {"functional": "r2SCAN", "self-consistent": false}}, "method": {"name": "magnetocrystalline anisotropy, for the crystal as relaxed in r²SCAN+rVV10", "program": "dft"}, "notes": ["The remaining notes are on the crystal's structure and ground state.", "r²SCAN binds monovalent Cu in oxides too weakly against divalent Cu and the metal, by about 0.1 eV for each Cu atom in our test against measurement. So it makes Cu₂O unstable against CuO and Cu, though the real one is stable.", "Without a U, the gap in r²SCAN+rVV10 of a compound with moments on an open d shell can be several times too narrow.", "r²SCAN+rVV10 can choose the wrong magnetic order, or give one to a crystal that really has none."], "caution": "The crystal's structure or ground state is in some doubt; see the notes after the results.", "structure": {"cell": {"a": 9, "b": 8.404, "c": 11.555, "beta": 126.73}, "sites": [["N", "4e", 0.2471, 0.0674, 0.0545], ["H", "4e", 0.0258, 0.1454, 0.2073], ["H", "4e", 0.1046, 0.5134, 0.8021], ["H", "4e", 0.1287, 0.1755, 0.8581], ["H", "4e", 0.158, 0.0288, 0.6367], ["H", "4e", 0.2901, 0.0431, 0.5697], ["H", "4e", 0.279, 0.7057, 0.3404], ["H", "4e", 0.3847, 0.5335, 0.7561], ["H", "4e", 0.4281, 0.2287, 0.4173], ["Cu", "2a", 0, 0, 0], ["C", "4e", 0.1463, 0.6787, 0.0266], ["C", "4e", 0.2535, 0.5356, 0.1242], ["C", "4e", 0.2584, 0.1508, 0.9616], ["C", "4e", 0.403, 0.0333, 0.1853], ["C", "4e", 0.4119, 0.6668, 0.3693], ["C", "4e", 0.4226, 0.5803, 0.2713], ["C", "4e", 0.4267, 0.2031, -0.0038], ["O", "4e", 0.1068, 0.6812, 0.9024], ["O", "4e", 0.1162, 0.0597, 0.2422], ["O", "4e", 0.1023, 0.7165, 0.5795]], "relaxed_in": "r²SCAN+rVV10", "starting_structure": "a measured one from the Crystallography Open Database"}, "ground_state": {"method": "r²SCAN+rVV10", "program": "dft", "energy_above_hull_meV_per_atom": 173, "magnetic_order": "antiferromagnetic", "kind_of_order_is_decided_in_this_method": false}, "notes_on_the_results": {"notes": ["The anisotropy is not settled, since second variation couldn't be solved, and self-consistent runs alone aren't made for an order of so low a symmetry. The finest k-mesh has 18 points, with a smearing of 0.05 eV.", "The remaining notes are on the crystal's structure and ground state.", "The magnetic order is undecided, since the lowest states are too close to rank with confidence. The spins lie 7.1 Å or more apart and hardly couple, so they would be paramagnetic at all but the lowest temperatures."]}, "run_times": {"this_calculation": ["r²SCAN single point with force-theorem magnetic anisotropy, stopped by an error (78 atoms, 18 k-points, spin-polarised): 82 s on 16 vCPUs (AMD EPYC).", "r²SCAN single point (78 atoms, 18 k-points, spin-polarised): 59 s on 16 vCPUs (AMD EPYC).", "pymatgen, Ewald sums of magnetic dipoles: 1 s on 4 vCPUs (Intel Xeon).", "Together these used 38 vCPU-minutes."]}}